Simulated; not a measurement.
{"property": "adsorption energy", "adsorbate": "SiH2(NHtBu)2", "adsorbate_name": "bis(tert-butylamino)silane", "adsorbate_formula": "C8H22N2Si", "surface": "bare Pt(111)", "series": ["Adsorption of the disubstituted silanes, SiH2X2, on bare Pt(111), changing the group X", "Adsorption of SiH2(NHtBu)2 on the close-packed faces of bare metals, changing the metal"], "definition": "The energy of the slab with one adsorbate, less those of the relaxed clean slab and the free adsorbate, so that a negative one means binding. It has no zero-point, thermal or spin–orbit term.", "method": "Plane-wave PAW DFT, with a dipole correction and Gaussian smearing of 0.2 eV, extrapolated to none. r²SCAN+rVV10 relaxed the slabs at a cutoff of 570 eV with a shifted 2×2 mesh, and their energies are single points with a shifted 3×3 mesh. rev-vdW-DF2 and vdW-DF2 each relaxed the lowest structure and its references again, with no search of its own (so a looser form may be lower in it) and with the slab scaled to its own lattice, at 510 eV (570 for vdW-DF2). The free adsorbate is in a box, at Γ with 0.01 eV of smearing, relaxed from a conformer that the learned potential OrbMol chose. The DFT code's cutoffs are the middle of a smooth edge, and its single points have its search for lower electronic states. The slab's runs have no spin.", "slab": "The slab was cut from the bulk crystal, with 4 atomic layers. The lowest 2 are held at the bulk's places. Its pattern was then repeated in a wider cell. Its cell has 100 Pt, and one adsorbate on one side, which is 0.60 per nm².", "search": "The learned potential PET-MAD with D3 and another learned potential proposed poses from 240 starts and 48 further moves. DFT took a few steps in 17 trials, and went on to relax 14. The search was for the whole molecule, and didn't look for its reactions, whose products may lie much lower. Whichever whole structure was lowest was relaxed further, with a tolerance of 0.005 eV/Å, and 2 that then reacted were dropped, with any similar ones. Starts were put in contact, so a barrier may lie between the gas and a structure here.", "known_errors": "Against 21 measured energies of atoms, CH₃, CO and NO on late transition metals, most at a higher coverage than ours, r²SCAN+rVV10 failed our check. It missed them by 0.55 eV on average (23% of their mean), always binding too strongly, and changes between like cases by 0.14 eV (38%). The other methods' errors in the energies were 20% in rev-vdW-DF2, 8% in vdW-DF2 and 8% in RPBE. For CO and NO alone r²SCAN+rVV10's error was 51%, and it put CO on another site on 4 of 5 metals where it is measured on top. None of those adsorbates had Si. Against the RPA on its own structures, on Cu, Ru, Mo and TiN, r²SCAN+rVV10 bound molecules more strongly by 0.42 eV on average (44%, in 38 cases), and atoms and radicals by 0.45 eV (12%, in 17). rev-vdW-DF2 did so by 21% and 13%. In 70 random cases, two searches that were at least as thorough as this one differed by over 0.05 eV in five (by up to 1.2 eV, or about 50%), and in a sixth only one of them found a minimum with the molecule whole. So a lower structure is missed in a few per cent or more. In 25 cases, 1.3 to 2 times the area moved the energy by 0.02 eV on average (1%), and 0.19 at most. On ten metallic faces two more held layers moved CO's and O's energies by 0.06 eV on average (2%), and by 0.13 at most.", "notes": ["The energies here count from the unsheared slab, with the crystal's own stacking."], "outcome": "Each start reacted when DFT relaxed it, or ended in or near a structure that reacted when it was relaxed further, so there is no value for the whole adsorbate. The rest is for the lowest product of those starts or of the same at other sites, which needn't be the lowest that there is.", "energy_of_that_product_eV": {"r²SCAN+rVV10": -4.85, "rev-vdW-DF2": -4.17, "vdW-DF2": -2.61}, "agreement": "The 3 functionals agree on the sign. They span 2.24 eV, or 46% of r²SCAN+rVV10's value.", "in_r²SCAN+rVV10": {"geometry": {"about": "A bond here is a distance within 0.4 Å of the sum of two covalent radii, or 0.3 Å with H.", "binding": "It is split into C8H20N2Si (bonded to the surface's Pt) and 2 × H (bonded to the surface's Pt). Within the adsorbate 2 Si–H bonds opened.", "bonds_to_the_surface": {"adsorbate Si (which had bonds to 2 H and 2 N) to surface Pt": {"ang": [2.27, 2.3], "bond_index_ICOBI": [0.67, 0.59]}, "adsorbate N (which had bonds to 1 C, 1 H and 1 Si) to surface Pt": {"ang": [2.2], "bond_index_ICOBI": [0.35]}, "adsorbate H (which had bonds to 1 Si) to surface Pt": {"ang": [1.82, 1.83, 1.84, 1.84, 1.87, 1.9], "bond_index_ICOBI": [0.25, 0.24, 0.24, 0.23, 0.22, 0.2]}}, "height_of_its_lowest_Si_over_the_outermost_Pt_ang": 1.84, "its_most_changed_bonds_free_and_adsorbed_ang": {"Si–N": [[1.72, 1.818], [1.712, 1.709]], "C–N": [[1.469, 1.512], [1.468, 1.487]], "C–C": [[1.533, 1.519], [1.529, 1.522], [1.527, 1.531], [1.528, 1.53]]}, "largest_move_in_the_slab_but_for_H_ang": {"Pt": 0.21}, "shortest_distance_to_its_periodic_images_ang": 5.7}, "rVV10's_term_within_the_whole_eV": -1.03, "bader_charges_e": {"net_on_the_adsorbate's_atoms": 1.33, "at_its_closest_bonds_before_and_after": {"adsorbate Si (which had bonds to 2 H and 2 N)": [3.03, 2.71], "adsorbate N (which had bonds to 1 C, 1 H and 1 Si)": [-1.55, -1.36], "adsorbate H (which had bonds to 1 Si)": [-0.72, -0.07], "surface Pt": [-0.05, -0.61]}}, "dipole_of_the_free_adsorbate_debye": 1.26, "work_function_clean_and_covered_eV": [5.82, 4.58], "d_band_centre_of_the_clean_site_from_the_fermi_level_eV": {"Pt": -2.37}, "structure": {"about": "In Å, from the slab's nearest atom, with z along the outward normal.", "cell_ang": [[13.878, 0.0, 0.0], [-6.939, 12.019, 0.0], [0.0, 0.0, 31.0]], "adsorbate": ["Si 2.85 2.20 1.82", "H -0.07 1.60 0.88", "H 6.97 4.09 0.86", "C 1.65 5.28 3.46", "C 1.96 3.88 4.01", "C 0.69 3.03 3.97", "C 2.48 4.00 5.44", "N 3.01 3.24 3.17", "H 0.92 5.79 4.09", "H 2.56 5.89 3.42", "H 1.24 5.21 2.45", "H 0.86 2.02 4.33", "H -0.07 3.49 4.61", "H 0.28 2.99 2.96", "H 1.76 4.52 6.07", "H 3.41 4.57 5.46", "H 2.67 3.02 5.88", "H 3.77 3.90 3.02", "C 4.92 0.13 3.25", "C 3.46 -0.27 3.32", "C 2.87 0.13 4.67", "C 3.30 -1.77 3.14", "N 2.67 0.45 2.25", "H 5.37 -0.15 2.28", "H 5.06 1.21 3.39", "H 5.48 -0.39 4.03", "H 2.97 1.20 4.83", "H 1.81 -0.14 4.74", "H 3.40 -0.39 5.47", "H 3.82 -2.12 2.23", "H 2.25 -2.06 3.05", "H 3.74 -2.30 3.99", "H 1.68 0.20 2.37"], "nearest_atoms_of_the_slab": ["Pt 0.00 0.00 0.00", "Pt -1.41 2.50 0.01", "Pt 5.56 4.90 0.01", "Pt 8.40 4.89 0.01", "Pt 6.99 2.43 0.01", "Pt 1.38 2.52 0.09", "Pt 2.84 -0.04 0.11", "Pt 4.25 2.47 0.06", "Pt 4.23 -2.40 -0.05", "Pt 5.64 0.03 -0.05", "Pt 0.01 4.91 -0.05", "Pt 2.80 4.91 -0.04", "Pt 1.40 -2.38 -0.04", "Pt 1.42 7.28 -0.04", "Pt -2.77 0.04 -0.05", "Pt 6.97 7.29 -0.05", "Pt 9.76 2.46 -0.05", "Pt -1.36 0.89 -2.31", "Pt 6.95 5.67 -2.31", "Pt 8.34 3.29 -2.31", "Pt 1.41 0.88 -2.26", "Pt 5.55 3.27 -2.29", "Pt 0.04 3.27 -2.29", "Pt 6.99 -2.36 -0.04", "Pt 2.80 -4.75 -0.04", "Pt 8.38 0.05 -0.04", "Pt 5.58 -4.75 -0.05"]}}, "as_the_other_functionals_relaxed_it": {"rev-vdW-DF2": {"lattice_longer_by_percent": 0.7, "bond_from_its_Si_to_Pt_ang": 2.29}, "vdW-DF2": {"lattice_longer_by_percent": 4.9, "bond_from_its_Si_to_Pt_ang": 2.33}}, "orbital_levels_from_the_vacuum_eV": {"about": "An empty level within 1.2 eV of the vacuum is left out.", "r²SCAN+rVV10": {"free_adsorbate": {"highest_filled": -5.37}}}, "runs_below": "They are those on the slab with its adsorbate, and any that ran out of memory. The references' had like inputs, and are left out with their warnings. The first steps were stopped after six on purpose, which the DFT code can call a failure.", "run_times": ["relaxations with a learned potential, and not DFT (133 atoms): 38 s on one shared H100.", "search for poses with the learned potential PET-MAD-S 1.6.0 and D3 (133 atoms): 1,738 s on 16 vCPUs (AMD EPYC).", "run in the DFT code that needed more memory, 21 runs: 171 to 1,365 s each on 8 vCPUs (AMD EPYC, Intel Xeon).", "r²SCAN+rVV10 first steps from several poses in the DFT code, 5 runs (133 atoms): 833 to 2,085 s each on 16 vCPUs (AMD EPYC).", "r²SCAN+rVV10 relaxation, 16 runs (133 atoms): 146 to 6,097 s each on 16 vCPUs (AMD EPYC, Intel Xeon).", "r²SCAN+rVV10 single point, 5 runs (133 atoms): 341 to 1,124 s each on 32 vCPUs (AMD EPYC, Intel Xeon).", "rev-vdW-DF2 relaxation (133 atoms): 1,859 s on 8 vCPUs (Intel Xeon).", "rev-vdW-DF2 single point (133 atoms): 95 s on 32 vCPUs (Intel Xeon).", "vdW-DF2 relaxation (133 atoms): 1,169 s on 16 vCPUs (Intel Xeon).", "vdW-DF2 single point (133 atoms): 147 s on 32 vCPUs (AMD EPYC)."]}